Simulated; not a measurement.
{"formula": "LuAl2", "space_group": "Fd-3m", "property": "optical response and colour of a metal", "method": {"name": "r²SCAN", "program": "dft", "known_error": "In our tests on 21 metals, its reflectance near 633 nm missed the measured one by 4 percentage points in the median, but by 19 to 28 in copper, TiN and AuAl₂, and in an earlier test by 38 in VN."}, "notes": ["The spectrum is that of independent particles, without local fields or spin–orbit coupling. The free electrons' damping isn't calculated, but taken as 0.1 eV. The transitions between bands are smeared by 0.1 eV, and their lifetimes, which would smooth peaks and dips, are left out.", "A reflectance is a flat surface's at normal incidence, and the colour is that of its mirror reflection in daylight. They and ε are means over polarisations. The film is free-standing and has that mean ε, and the sunlight is AM1.5G. The sphere is far smaller than the wavelength, and a value for a range is a mean over photon energy.", "The lowest plasmon is taken as the first energy at which ε₁ rises through zero with an ε₂ under 2, or under 5 if that zero is sharp. The strongest peak of energy loss can lie far higher. Over 8 eV ε₁ often grazes zero, so the plasmon can be many eV wide, and another zero could have counted. Its energy hasn't been tested against measurement."], "caution": "The crystal's structure or ground state is in some doubt; see the notes after the results.", "values": {"unscreened_plasma_energy_of_free_electrons_eV": 4.35, "lowest_plasmon_eV": 15.38, "interband_onset_eV": null, "reflectance_percent": {"450 nm": 64, "550 nm": 67, "633 nm": 64, "650 nm": 63}, "permittivity_at_633_nm": {"ε1": 2.7, "ε2": 42}, "interband_ε2": {"0.5 eV": 57, "0.75 eV": 33, "1 eV": 21, "1.25 eV": 20, "1.5 eV": 34, "2 eV": 41, "3 eV": 14, "5 eV": 7.8}, "colour_CIELAB": {"L*": 85, "a*": -3, "b*": 2, "C*": 3}, "sunlight_absorbed_by_an_opaque_piece_percent": 39, "daylight_through_a_10_nm_film_percent": 11, "absorption_of_a_small_sphere_in_water_um2_per_um3": {"400 to 700 nm": 11, "700 to 1350 nm": 3.9}, "mean_interband_ε2_from_800_to_2500_nm": 30}, "structure": {"origin_choice": 2, "cell": {"a": 7.703}, "sites": [["Lu", "8a", 0.125, 0.125, 0.125], ["Al", "16d", 0.5, 0.5, 0.5]], "relaxed_in": "r²SCAN", "starting_structure": "a calculated one from the Materials Project"}, "ground_state": {"method": "r²SCAN", "program": "dft", "energy_above_hull_meV_per_atom": 0, "magnetic_order": "none"}, "notes_on_the_results": {"notes": ["The mean ε₁ first rises through zero at 1.00 eV, but with an ε₂ of 23 that is too damped to count as a plasmon. The lowest zero that is sharp, or has little loss, is the plasmon at 15.38 eV.", "Up to 8 eV, the mean ε₂ of the transitions between bands has local peaks of 41 at 1.9 eV and 16 at 4.1 eV. It is already over 1 at 0.3 eV, the lowest energy that is looked at, so no onset is given. A clear window, in which it stays under 1 just above the plasmon, is looked for only where the plasmon lies under 5 eV.", "The absorption of a small sphere of it in water has no strong, clear peak between 0.5 and 5 eV, but rises to 51 μm² per μm³ by 5 eV. The sphere's plasmon needs ε₁ near −3.5 and a small ε₂.", "The remaining notes are on the crystal's structure and ground state.", "Learned potentials relaxed some other structures of this formula and put them higher, and DFT didn't calculate them, so one may still be lower."]}, "run_times": {"this_property": ["r²SCAN single point with independent-particle optics (6 atoms, 8×8×8 k-mesh, 44 empty bands): 78 s on 4 vCPUs (AMD EPYC)."]}}